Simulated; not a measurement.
{"formula": "MgCdTe2", "space_group": "Pmn2_1", "property": "point defect", "of": {"defect": "Cd on Te's site", "site_is_one_of": [["Te", "2a", 0, 0.0777, 0.372], ["Te", "2a", 0, 0.4134, 0.8768]]}, "method": {"name": "HSE06 supercell at one k-point, with the atoms held where r²SCAN+rVV10 left them after a search in PBEsol, and corrected for its size", "program": "VASP 6.6.1, with our DFT code for the band gap and the permittivities, and pydefect 0.10.1 for the correction"}, "notes": ["Charges from +2 to −4 were calculated, in a supercell of 48 atoms whose images lie 10.9 Å apart. There, at one mean-value k-point, away from Γ, VASP relaxed 22 defect structures with PBEsol, and then, with r²SCAN+rVV10, the best at each charge that the defect held. A relaxation stops, often at its first step in the second functional, once it is predicted to gain under 4 meV more in the first or 8 meV in the second, and that gain is counted. One that runs out of steps may have up to 50 meV left. The size correction (after Kumagai and Oba) uses a static permittivity of 8.4 to 8.8 by axis.", "Only the nearest neighbours are listed, so longer bonds may be left out.", "The remaining notes are on the crystal's structure and ground state.", "The gap in r²SCAN+rVV10 is typically 20 to 30% too narrow, by our tests.", "With spin–orbit coupling a gap in r²SCAN+rVV10 is usually too narrow, so it needn't be nearer the real one than the gap without."], "caution": "Some of these results are doubtful; see the notes after them.", "values": {"host_band_gap_eV": 2.35, "stable_charges": [2, 0, -1], "further_charges_may_be_stable": true, "transition_levels": [{"charges": "+2/0", "above_valence_band_eV": 1.34, "below_conduction_band_eV": 1.01}, {"charges": "0/-1", "above_valence_band_eV": 2.11, "below_conduction_band_eV": 0.24}]}, "structure": {"cell": {"a": 4.587, "b": 7.908, "c": 7.498}, "sites": [["Mg", "2a", 0, 0.0815, 0], ["Cd", "2a", 0, 0.4142, 0.4996], ["Te", "2a", 0, 0.0777, 0.372], ["Te", "2a", 0, 0.4134, 0.8768]], "relaxed_in": "r²SCAN+rVV10", "starting_structure": "a calculated one from the Alexandria database"}, "ground_state": {"method": "r²SCAN+rVV10", "program": "our DFT code", "energy_above_hull_meV_per_atom": 3, "magnetic_order": "none"}, "notes_on_the_results": {"notes": ["VASP then ran HSE06 on five of the defect's structures and on the perfect cell, with the atoms held. Those are the states that were stable in r²SCAN or might become so, and the hybrid hasn't tested any other charge. The valence-band top is the perfect cell's highest level, moved by r²SCAN's step from its k-point to the true top, and the gap of 2.4 eV is HSE06's by our DFT code. These values leave out spin–orbit coupling, which narrows the ground state's gap by 0.22 eV.", "As the Fermi level rises through the gap, the defect's charge seems to go from +2 to 0, then −1. (+2/0) lies 1.34 eV above the valence-band top and 1.01 eV below the conduction-band bottom. It takes more than one electron at once, but there the charge +1 lies 0.02 eV higher, so near that a negative U isn't shown. (0/−1) lies 2.11 eV above the valence-band top and 0.24 eV below the conduction-band bottom.", "Counting from the valence-band top, the study from r²SCAN+rVV10's energies, in the same gap, has (+2/0) at 1.20 eV; (0/−1) at 1.99 eV.", "At a charge of −1, with one unpaired electron and 63% of the atoms' spin on one Cd and two Mg, it has 3 Mg at 2.75 to 3.06 Å and 1 Cd at 2.82 Å, where Te had 3 Mg at 2.79 Å and 1 Cd at 2.83 Å, and lies 0.5 Å off the site, and one Cd atom has moved 1.5 Å off its site. At a charge of 0, it has 1 Cd at 2.85 Å and 3 Mg at 2.88 to 3.17 Å, where Te had 3 Mg at 2.79 Å and 1 Cd at 2.83 Å, and lies 0.5 Å off the site, and one Cd atom has moved 1.5 Å off its site. At a charge of +2, it has 1 Cd at 3.03 Å and 2 Mg at 3.52 Å, where Te had 3 Mg at 2.79 Å and 1 Cd at 2.83 Å (of which 1 Mg is now 3.77 Å away), and lies 0.6 Å off the site, and one Mg atom has moved 1.4 Å away from the defect's site.", "It didn't settle on every site, so a lower one may have been missed.", "The study in r²SCAN has these doubts, which the hybrid hasn't tested. A separate search, for the crystal's doping limits, found this defect lower, with a formation energy at the valence-band top of 0.26 eV at a charge of +2, 1.34 eV at +1, 4.32 eV at −1 and 6.59 eV at −2, though perhaps on another site. So a stable charge or a level may be missing or wrong here.", "Another form of this crystal is 1 meV per atom lower, so this one may be unstable to a distortion that this supercell can't hold."], "on_the_method": {"known_error": "This sort of defect wasn't checked systematically, but donors' levels deeper than 0.1 eV were 0.3 eV from measured ones on average, and anion vacancies' 0.5 eV."}}, "run_times": {"this_property": ["Our DFT code, r²SCAN single point, 2 runs (8 atoms): 7 s (45 k-points) and 14 s (144 k-points) on 4 vCPUs (AMD EPYC).", "Our DFT code, r²SCAN single point with band energies, 2 runs (8 atoms, 45 k-points): 6 s (bands at 4 k-points) and 11 s (bands at 48 k-points) on 4 vCPUs (AMD EPYC).", "Our DFT code, HSE06 single point with band energies (8 atoms, 45 k-points, bands at 2 k-points): 65 s on 16 vCPUs (AMD EPYC).", "Our DFT code, r²SCAN single point with band energies (8 atoms, 72 k-points, bands at 4 k-points): 13 s on 4 vCPUs (AMD EPYC).", "Our DFT code, r²SCAN DFPT Γ-point phonons, permittivity and Born charges with their ground state (8 atoms, 54 k-points, further k-points of its own for the field's response): 58 s on 16 vCPUs (AMD EPYC).", "pydefect, finite-size charge corrections, 29 runs: 2 to 3 s each on 4 vCPUs (AMD EPYC), summing to 72 s.", "Its runs, timed or not, include those on the perfect crystal, and the semilocal search for the defect's structures."]}}